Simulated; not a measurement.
{"formula": "Mn3Sn", "space_group": "P6_3/mmc", "property": "the elastic constants, and the bulk, shear and Young's moduli", "method": {"name": "small strains, starting from the crystal as relaxed in rVV10", "program": "VASP 6.6.1", "run_in": "rVV10", "as_run": ["VASP strained the relaxed crystal, in rVV10."], "in_general": "The cell is strained slightly along each independent direction, its atoms are relaxed, and the elastic constants are read from the stresses, in the ground state's own method and magnetic order. The moduli are Hill's means for a dense polycrystal at 0 K. They say how a perfect crystal gives at first, and nothing of when it yields or breaks. Our DFT code, VASP or ABINIT gives the forces and stresses, and our own scripts fit the constants to them. Outside our DFT code they also relax the atoms, and they correct VASP's stress for its cutoff.", "caveats": ["Real crystals have a little extra Mn on the Sn sites. This is the ideal Mn₃Sn."]}, "notes": ["VASP strained the relaxed crystal, in rVV10."], "structure": {"cell": {"a": 5.462, "c": 4.354}, "sites": [["Mn", "6h", 0.8466, 0.6932, 0.25], ["Sn", "2c", "1/3", "2/3", 0.25]], "relaxed_in": "rVV10", "starting_structure": "a measured one from the Crystallography Open Database"}, "values": {"bulk_modulus_in_GPa": 144, "shear_modulus_in_GPa": 60, "Young's_modulus_in_GPa": 158}, "notes_on_the_results": {"notes": ["Elastic constants in GPa (atoms relaxed under strains of about 2%, x along a and y in the plane of a and b): C₁₁ = 257, C₁₂ = 100, C₁₃ = 74.6, C₃₃ = 281, C₄₄ = 34.9.", "A polycrystal, by Hill's mean: bulk modulus 144 GPa, shear modulus 60.1 GPa, Young's modulus 158 GPa, Poisson's ratio 0.32."]}, "run_times": {"this_calculation": ["The learned potential PET-OMat, finite-difference Hessian to precondition DFT's relaxation, 5 runs (8 atoms): 7 to 10 s each on 4 vCPUs (AMD EPYC), summing to 44 s.", "VASP, rVV10 relaxation in a fixed cell for the elastic constants, 5 runs (8 atoms, 2,704 k-points, spin-polarised): from 9.3 min (1 step) to 5.0 h (5 steps) on 16 vCPUs, summing to 10 h.", "Together these used 166 vCPU-hours."]}}